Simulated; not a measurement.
{"fragment": "CF2O", "formula": "COF2", "face": "Cu(111)", "about": "Part of a network of reactions for the thermal atomic layer deposition of Cu on itself. The slab was cut from the crystal at rev-vdW-DF2's lattice (a = 3.608 Å), and is 6.2 Å thick, with its lowest 50% of atoms held. In rev-vdW-DF2's tests of this slab with Cl, CO and an adatom, a finer k-mesh than the energies' moved an energy of adsorption by up to 0.02 eV (1.4%), a wider cell (where the site was the same) by 0.03 eV (2.2%), and more held layers by 0.04 eV (3.0%), where the percentages are of those energies' mean size.", "method": "Plane-wave PAW DFT. rev-vdW-DF2 made the structures and vibrations, from starts that learned potentials proposed, and r²SCAN+rVV10, optB88-vdW and RPBE are single points on those structures. optB88-vdW is close kin to rev-vdW-DF2, so their agreement shows little, and RPBE has no dispersion, so it binds large fragments too weakly. A star marks what is adsorbed. Each fragment is alone in its cell on a clean face, where a film that grows is crowded and rough. Energies are electronic, with no zero-point energy unless they say so. The slab is Cu64, with its lowest 32 atoms held, in a cell of 0.90 nm² by 22.5 Å, with a dipole correction. Its k-mesh is 2×2 shifted for structures and 4×4 shifted for energies, which are extrapolated from a Gaussian smearing of 0.2 eV. Each energy had a search for lower electronic states. rev-vdW-DF2's also tested for a magnet, and the other methods have spin only where it found one. Free molecules and solids were relaxed in rev-vdW-DF2 too, in cells and meshes of their own, and each method has one cutoff for them and the slab. Atoms count as bonded within 1.22 times the sum of their covalent radii plus 0.1 Å, and hollows of different stacking aren't told apart. Wavenumbers are with the slab held still, so by the reduced mass the stretch of a bond to one of its atoms is too low, by up to about half where that atom is much the lighter.", "search": "The learned potential PET-MAD relaxed 112 starts, which were made by docking it at random sites. It then tried 64 changes to the lowest. Another learned potential relaxed 144 more starts. DFT relaxed 5 of the proposed structures.", "known_errors": ["Against 9 binding energies of H, O and small molecules on Ru, Rh and Ir, derived from measurements, the mean absolute error was 0.33 eV (29% of the mean size) in rev-vdW-DF2, 0.49 (43%) in r²SCAN+rVV10, 0.33 (29%) in optB88-vdW and 0.29 (25%) in RPBE. In rev-vdW-DF2, all of them were too strong. RPBE's error is mostly that of NH₃ and two alkanes, which it binds too weakly or not at all. In rev-vdW-DF2, 7 differences between them of over 0.2 eV (0.61 on average) were 25% off, and 100% had the right sign. So rev-vdW-DF2 missed our pass mark (0.2 eV and 25%, with differences under 50% off and 85% right in sign). Trends between faces are barely tested. No measured case had a halogen, a precursor or a large ligand, or was on Mo or a compound.", "A random 75 early fragments were searched again, about three times as hard and from another seed. In rev-vdW-DF2 that found a state over 0.1 eV lower (3% of a mean formation energy) in 6 of them, by at most 0.8 eV. The larger ones among them had had about 50 to 65 starts on PET-MAD, where later ones have 112."], "first_starts_that_became_something_else_on_PET-MAD": {"CFO* + F*": 13, "CO* + 2 F*": 3}, "adsorption_energy_eV": {"reaction": "CF2O(g) → CF2O*", "rev-vdW-DF2": -0.17, "r²SCAN+rVV10": -0.25, "optB88-vdW": -0.23, "RPBE": 0.1, "range": "0.35 eV, 187% of their mean size (0.08 eV without RPBE)", "signs": "differ, but only by RPBE's"}, "formation_energy_eV": {"reaction": "H2O(g) + CH4(g) + 2 HF(g) → CF2O* + 4 H2(g)", "rev-vdW-DF2": 2.59, "r²SCAN+rVV10": 2.75, "optB88-vdW": 2.45, "RPBE": 3.09, "range": "0.64 eV, 24% of their mean size (0.30 eV without RPBE)", "signs": "agree"}, "desorption": {"about": "Whole, by detailed balance with an ideal gas, assuming that every collision sticks with no barrier, on 15 sites a nm². It may react sooner. The adsorbate's atoms vibrate harmonically on a rigid slab, with imaginary modes and those under 50 cm⁻¹ raised to that, which understates the entropy of what is loosely bound.", "°C": [200, 300, 400], "rev-vdW-DF2_zero_point_change_on_adsorbing_eV": 0.01, "free_energy_of_adsorption_at_10_Pa_eV": {"rev-vdW-DF2": [0.9, 1.11, 1.31], "r²SCAN+rVV10": [0.81, 1.02, 1.22], "optB88-vdW": [0.84, 1.04, 1.25]}, "log10_rate_constant_per_s": {"rev-vdW-DF2": [13.6, 13.7, 13.7], "r²SCAN+rVV10": [12.7, 12.9, 13.1], "optB88-vdW": [12.9, 13.1, 13.3], "range": [0.9, 0.8, 0.6]}, "unbound_at_this_structure_or_too_weakly_bound_for_a_rate_in": ["RPBE"]}, "in_rev-vdW-DF2": {"bonded": "no bond to the slab", "bonds_to_the_slab_Å": "none, and the nearest contact is 3.18 Å", "own_bonds_Å": {"O1–C2": 1.18, "C2–F3": 1.33, "C2–F4": 1.33}, "bader_charge_e": -0.05, "bader_charges_e": {"O1": -1.12, "C2": 2.31, "F3": -0.62, "F4": -0.62}, "work_function_eV": {"clean": 5.02, "with_it": 4.88}, "largest_move_of_a_slab_atom_Å": 0.01, "wavenumbers_cm-1": "12 15 19 37 38 44 556 590 710 920 1152 1876", "poses_and_their_eV_above_it_on_the_structures_mesh": [["no bond to the slab", 0.0], ["O to 2 Cu; C to 1 Cu", 0.36]], "structure_Å": "O1 0.00 0.00 3.18; C2 0.99 -0.61 3.37; F3 1.08 -1.93 3.49; F4 2.21 -0.11 3.50"}, "run_times": ["a search for a fragment's poses with the learned potential PET-MAD (68 atoms): 419 s on 16 vCPUs (AMD EPYC).", "relaxations with a learned potential, and not DFT (68 atoms): 16 s on one shared H100.", "rev-vdW-DF2 relaxation of a slab, 6 runs (64 to 68 atoms): 33 to 217 s each on 16 vCPUs (AMD EPYC, Intel Xeon).", "rev-vdW-DF2 single point on a slab, with a search for lower electronic states, 3 runs (64 to 68 atoms): 61 to 1,040 s each on 16 vCPUs (AMD EPYC, Intel Xeon).", "r²SCAN+rVV10 single point on a slab, with a search for lower electronic states, 2 runs (64 to 68 atoms): 156 to 328 s each on 16 vCPUs (AMD EPYC, Intel Xeon).", "optB88-vdW single point on a slab, with a search for lower electronic states, 2 runs (64 to 68 atoms): 51 to 94 s each on 16 vCPUs (AMD EPYC, Intel Xeon).", "RPBE single point on a slab, with a search for lower electronic states, 2 runs (64 to 68 atoms): 42 to 100 s each on 16 vCPUs (AMD EPYC, Intel Xeon).", "rev-vdW-DF2 force constants of an adsorbate by finite differences in the DFT code (68 atoms): 572 s on 16 vCPUs (Intel Xeon)."]}